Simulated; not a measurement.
{"formula": "MnRhSb", "space_group": "F-43m", "property": "orbital make-up of the electronic states", "method": {"name": "r²SCAN, with Löwdin's projections of the states", "program": "our DFT code", "known_error": "In our tests on 61 crystals, our DFT code and VASP agreed within 0.05 eV on a centre and 1 point on a share nine times in ten, but another choice of orbitals often changes a share by 10 to 60% of itself, and typically moves a centre by 0.1 eV, or by 0.3 for an early metal's d and 0.7 for a metal's p."}, "notes": ["Our DFT code projects the states on free atoms' orbitals, made orthogonal by Löwdin's method, and our own script averages over energy, so counts and shares are approximate.", "A shell's centre is the mean energy of the middle 80% of its filled states, over all its element's atoms, and its marks are the means around their 10% and 90% points. Its count includes its share of the bonds, so a formally empty shell has one too.", "Energies are from the Fermi level, and states are counted down to −12 eV, or −17 for Sb 5s and Sb 5p. A shell may have gaps between its marks, so its centre is a mean and needn't be a level. Weight in a distant band can pull a mark far out, and the centre too.", "Densities of states are of both spins, and are converged to about 5%, except beside narrow peaks and in dips. Those at the Fermi level are averaged over about 0.1 eV, so beside a steep edge they take in its tail.", "The rest of the states lies in shells that aren't named, such as most elements' outer s, or in no orbital, as between the atoms. Most metals' empty p shells aren't projected on, so their neighbours' counts and shares take in part of that weight.", "These states are calculated without spin–orbit coupling, which would split Sb 5p.", "The remaining notes are on the crystal's structure and ground state.", "A real form can lie above another if it is made at high pressure or temperature. DFT can also misrank two forms, as r²SCAN puts rutile above anatase, and hcp Co above bcc.", "r²SCAN can give a metal moments that are too large, or that the real one lacks, and can choose the wrong order.", "r²SCAN's large moments on Mn made several metals' volumes over 5% too large in our tests."], "caution": "The crystal's structure or ground state is in some doubt; see the notes after the results.", "structure": {"cell": {"a": 6.101}, "sites": [["Mn", "4a", 0, 0, 0], ["Rh", "4c", 0.25, 0.25, 0.25], ["Sb", "4b", 0.5, 0.5, 0.5]], "relaxed_in": "r²SCAN", "starting_structure": "a measured one from the Crystallography Open Database"}, "values": {"filled_shells": {"Mn 3d": {"electrons_per_atom": 5.5, "centre_eV": -2.85, "lower_mark_eV": -4.4, "upper_mark_eV": -1.0}, "Rh 4d": {"electrons_per_atom": 8.6, "centre_eV": -2.72, "lower_mark_eV": -4.6, "upper_mark_eV": -1.0}, "Sb 5s": {"electrons_per_atom": 1.6, "centre_eV": -9.98, "lower_mark_eV": -10.8, "upper_mark_eV": -5.6}, "Sb 5p": {"electrons_per_atom": 3.6, "centre_eV": -3.64, "lower_mark_eV": -5.5, "upper_mark_eV": -0.6}}, "states_at_the_fermi_level_per_eV_per_atom": 0.58, "mean_states_per_eV_per_atom_in_ranges_from_the_fermi_level": {"−1.5 to 0 eV": 0.78, "−0.3 to 0 eV": 0.68, "0 to 0.3 eV": 0.49, "0 to 1.5 eV": 0.31}, "shares_at_the_fermi_level_percent": {"Rh 4d": 33, "Sb 5p": 27, "Mn 3d": 26, "Sb 5s": 2, "the rest": 10}, "states_at_the_fermi_level_per_eV_per_atom_of_its_element": {"Mn 3d": 0.46, "Rh 4d": 0.58, "Sb 5s": 0.042, "Sb 5p": 0.47}}, "ground_state": {"method": "r²SCAN", "program": "our DFT code", "energy_above_hull_meV_per_atom": 27, "magnetic_order": "ferromagnetic", "kind_of_order_is_decided_in_this_method": false}, "notes_on_the_results": {"notes": ["Within 1.5 eV of the Fermi level the density of states, per eV and atom and averaged over about 0.1 eV, is highest (1.34) at the lower end of that range. Within 1.5 eV of the Fermi level it is lowest (0.19) at the upper end of that range.", "The remaining notes are on the crystal's structure and ground state.", "The crystal lies 27 meV per atom above another structure of this formula, one built by analogy with a form of MnCoSb, in space group Fm-3m.", "The magnetic order is undecided, since the lowest states are too close to rank with confidence."]}, "run_times": {"this_property": ["Our DFT code, r²SCAN single point with density of states (3 atoms, 10×10×10 k-mesh, 19×19×19 k-mesh for the density of states, spin-polarised): 34 s on 4 vCPUs (AMD EPYC)."]}}